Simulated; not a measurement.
{"formula": "LaZrGe3", "space_group": "P6_3/mmc", "property": "optical response and colour of a metal", "method": {"name": "r²SCAN", "program": "dft", "known_error": "In our tests on 21 metals, its reflectance near 633 nm missed the measured one by 4 percentage points in the median, but by 19 to 28 in copper, TiN and AuAl₂, and in an earlier test by 38 in VN."}, "notes": ["The spectrum is that of independent particles, without local fields or spin–orbit coupling. The free electrons' damping isn't calculated, but taken as 0.1 eV. The transitions between bands are smeared by 0.1 eV, and their lifetimes, which would smooth peaks and dips, are left out.", "A reflectance is a flat surface's at normal incidence, and the colour is that of its mirror reflection in daylight. They and ε are means over polarisations. The film is free-standing and has that mean ε, and the sunlight is AM1.5G. The sphere is far smaller than the wavelength, and a value for a range is a mean over photon energy.", "r²SCAN misplaces the f levels of La, so the transitions from or to them are unreliable.", "The lowest plasmon is taken as the first energy at which ε₁ rises through zero with an ε₂ under 2, or under 5 if that zero is sharp. The strongest peak of energy loss can lie far higher. Over 8 eV ε₁ often grazes zero, so the plasmon can be many eV wide, and another zero could have counted. Its energy hasn't been tested against measurement."], "values": {"unscreened_plasma_energy_of_free_electrons_eV": 3.12, "polarisation_of_plasmon_and_onset": "none, as they are those of the mean ε", "lowest_plasmon_eV": 15.35, "interband_onset_eV": null, "reflectance_percent": {"450 nm": 50, "550 nm": 50, "633 nm": 51, "650 nm": 51}, "permittivity_at_633_nm": {"ε1": 9.4, "ε2": 22}, "interband_ε2": {"0.5 eV": 29, "0.75 eV": 19, "1 eV": 23, "1.25 eV": 33, "1.5 eV": 25, "2 eV": 22, "3 eV": 19, "5 eV": 9.4}, "colour_CIELAB": {"L*": 76, "a*": 1, "b*": 0, "C*": 1}, "sunlight_absorbed_by_an_opaque_piece_percent": 48, "daylight_through_a_10_nm_film_percent": 21, "width_of_hyperbolic_range_eV": 0.0, "absorption_of_a_small_sphere_in_water_um2_per_um3": {"400 to 700 nm": 12, "700 to 1350 nm": 4.3}, "mean_interband_ε2_from_800_to_2500_nm": 26}, "structure": {"cell": {"a": 6.447, "c": 6.194}, "sites": [["La", "2c", "1/3", "2/3", 0.25], ["Zr", "2a", 0, 0, 0], ["Ge", "6h", 0.797, 0.594, 0.25]], "relaxed_in": "r²SCAN", "starting_structure": "a calculated one from the Alexandria database"}, "ground_state": {"method": "r²SCAN", "program": "dft", "energy_above_hull_meV_per_atom": 2, "magnetic_order": "none"}, "notes_on_the_results": {"notes": ["The mean ε₁ first rises through zero at 0.59 eV, but with an ε₂ of 29 that is too damped to count as a plasmon. The lowest zero that is sharp, or has little loss, is the plasmon at 15.35 eV.", "Up to 8 eV, the mean ε₂ of the transitions between bands has local peaks of 30 at 0.5 eV, 34 at 1.3 eV and 22 at 2.0 eV. It is already over 1 at 0.3 eV, the lowest energy that is looked at, so no onset is given. A clear window, in which it stays under 1 just above the plasmon, is looked for only where the plasmon lies under 5 eV.", "At 633 nm, depending on the polarisation, it reflects 49% across c and 55% along c, a contrast of 6 points.", "The absorption of a small sphere of it in water has no strong, clear peak between 0.5 and 5 eV, but rises to 58 μm² per μm³ by 5 eV. The sphere's plasmon needs ε₁ near −3.5 and a small ε₂.", "From 3.65 eV to 4.36 eV, ε₁ is negative for one polarisation and positive for another, and that is the widest of several such stretches. But to count as hyperbolic it has to be larger in size than ε₂ in both, and no such range is 0.05 eV wide. Within that stretch it comes nearest at 3.85 eV, where ε is 1.9 + 13i across c and −2.4 + 16i along c."]}, "run_times": {"this_property": ["r²SCAN single point with independent-particle optics (10 atoms, 7×7×7 k-mesh, 163 bands, k·p interpolation between the k-points): 56 s on 4 vCPUs (AMD EPYC)."]}}